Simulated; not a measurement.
{"material": "amorphous SiO₂/largely crystalline HfO₂ with an oxide layer of Y", "family": "dipole layers between amorphous silica and largely crystalline hafnia", "design": {"dopant": "Y", "codopant": null, "share": 50}, "added_cations_1e14_per_cm2": {"Y": 7.26}, "method": "Learned potentials made this structure. NEP89 quenched the two films, and PET-MAD relaxed them, and then, with every mass set to 25 u, melted the middle of the stack at 5000 K, held it at 3200 K for 4.5 ps, cooled it to 1400 K in 9 ps and then to 100 K, and relaxed it. r²SCAN at 500 eV (PAW, Γ point, dipole correction) then relaxed it for up to 12 steps, towards 0.12 eV/Å. Atoms tagged 0 stayed where the potentials put them, and those tagged 2 moved as one body. The undoped stacks' and crystalline oxides' values were calculated beforehand in the DFT code, with the same PAW files. A threshold shift is the vacuum step of a blank, which is the same stack with a layer of HfO₂, less this stack's.", "check_against_measurements": "This method missed its check: for six elements, differences between mean shifts were 0.32 V off, where 0.25 was allowed and predicting no change gives 0.44. That supports a large change's direction, and not its size. The other quantities are unchecked. Measured with Y alone, in other stacks: −0.14 V for 0.1 nm of its oxide, and −0.22 V for 0.7 nm (Zheng et al., IEEE Transactions on Electron Devices, 2022).", "limits": "There is no silicon channel, gate metal or fixed charge, and the layer was put at the interface by hand. The potentials have no explicit long-range electrostatics. PET-MAD's energies favour large dipoles more than r²SCAN's do, so it probably exaggerates differences between layers. The slab's free faces can set its gap. The melt's height is fixed by an assumed volume for each oxide, which the added thickness mostly repeats.", "note": "This is one small glass. Its step scatters from glass to glass by 0.6 to 1.2 V, depending on the layer, so only the mean of many is a prediction. A state's shares are as the DFT code divides it among the atoms, and another division would give other shares.", "zero_of_the_shifts": "The blank only adds HfO₂ to HfO₂, which should shift nothing, yet its vacuum step lies 0.26 ± 0.05 V from that of the stack with no layer, for an unknown cause. So the zero of these shifts is unsure by about that much, and those from the blank were mostly more negative than the measured ones.", "threshold_shift_of_all_cells_V": {"mean": -0.468, "standard_error": 0.07, "cells": 128, "mean_from_the_stack_with_no_layer": -0.203}, "r2SCAN": {"vacuum_step_hafnia_less_silica_eV": -0.507, "slab_gap_eV": 4.355, "highest_filled_state_shares": {"O": 0.95, "Si": 0.0, "Hf": 0.04, "Y": 0.0}, "lowest_empty_state_shares": {"O": 0.61, "Si": 0.09, "Hf": 0.07, "Y": 0.23}, "threshold_shift_V": -0.769, "largest_force_left_eV_per_angstrom": 0.243, "dopants": {"Y": {"effective_coordination_number": 5.23, "oxygen_bond_angstrom": 2.269, "share_of_its_oxygens_on_Si": 0.52, "share_of_its_oxygens_on_Hf": 0.52}}, "Si_O_Si_bridges": 40, "oxygens_on_one_Si": 16, "O_O_bonds": 0}, "structure_from_the_learned_potentials": {"cell_angstrom": [10.5, 10.5, 29.0], "elements": "O O O O O O Si O Si Si Si O O O O O Si Si Si O O O O O O Si Si Si O O O Si O O O O Si O O O O Si O O O O Si Si O O Si Si O O Si O O O O O Si Si Si Si O O O Si O O O Si O O Hf O O Hf Hf Hf O O O Hf O O O O Hf O O O Hf O O Hf O O O O Hf O Hf O O Hf O O O O O O Hf Hf Hf O Hf Hf O O O Hf Hf O Hf O O O Hf O Hf O O O O O O O O Hf Hf O O Hf O O O O Y O Y O Y Y Y O O O Y Y Y O O O", "tags": "01000110010010111010110110011101111010000110111101110000110000011010101022221112112112212212212122211122122221112211111112221112121121212122221111111111111111111111", "positions_angstrom": [[2.609, 7.785, 8.136], [7.706, 3.297, 11.544], [5.663, 5.964, 8.352], [4.306, 8.141, 6.187], [8.296, 1.01, 6.024], [8.381, 8.667, 11.766], [6.429, 1.221, 15.707], [8.242, 5.737, 7.347], [5.286, 4.387, 8.286], [1.931, 3.347, 11.683], [10.488, 8.053, 6.301], [6.395, 3.799, 7.277], [2.73, 1.862, 11.72], [2.153, 3.563, 5.567], [5.554, 3.888, 9.842], [1.333, 9.858, 9.219], [3.045, 4.359, 14.22], [8.825, 5.439, 5.861], [1.284, 8.254, 8.919], [3.838, 4.085, 7.624], [4.813, 0.98, 10.107], [10.455, 6.404, 12.361], [0.274, 1.742, 5.857], [7.138, 2.49, 14.895], [2.766, 10.322, 14.63], [6.728, 1.001, 6.354], [0.624, 3.317, 6.101], [4.268, 10.036, 14.097], [7.723, 7.089, 9.687], [0.493, 8.984, 12.305], [6.477, 1.127, 7.982], [5.792, 0.172, 9.113], [8.658, 4.812, 13.735], [9.693, 0.036, 10.578], [6.129, 5.119, 12.279], [6.797, 8.0, 7.371], [0.527, 3.577, 9.287], [1.538, 8.068, 5.783], [9.853, 0.628, 8.052], [2.889, 5.972, 6.112], [6.051, 10.086, 5.93], [1.072, 7.494, 11.876], [0.682, 1.984, 9.666], [4.785, 4.361, 5.207], [4.35, 0.027, 12.508], [1.82, 4.054, 10.224], [4.303, 1.34, 11.602], [0.174, 0.492, 9.402], [9.567, 6.902, 5.563], [9.76, 4.362, 9.855], [9.595, 9.769, 11.996], [7.147, 8.396, 10.69], [9.976, 4.324, 5.532], [4.895, 9.647, 8.252], [7.15, 6.618, 8.164], [6.222, 2.207, 5.37], [2.492, 7.268, 12.517], [1.083, 7.42, 10.26], [7.487, 4.775, 5.098], [0.604, 3.731, 7.656], [3.409, 4.463, 6.09], [5.507, 8.925, 6.933], [6.265, 3.812, 5.656], [6.134, 3.724, 11.398], [4.461, 5.104, 14.485], [0.049, 7.833, 7.953], [2.882, 4.324, 12.588], [2.859, 7.511, 6.552], [5.855, 7.846, 11.385], [9.984, 9.557, 5.952], [9.56, 0.416, 13.141], [9.77, 0.587, 6.445], [8.801, 3.55, 21.888], [1.808, 8.801, 21.895], [7.051, 10.215, 22.373], [3.551, 1.155, 23.902], [0.204, 4.685, 20.163], [1.173, 3.53, 16.276], [1.814, 3.266, 19.73], [5.303, 2.302, 23.476], [8.792, 4.627, 18.439], [5.117, 4.581, 18.189], [3.556, 8.846, 23.853], [0.034, 0.673, 18.604], [8.904, 7.24, 17.969], [1.804, 6.079, 22.085], [7.054, 6.406, 23.897], [10.39, 5.068, 16.526], [7.053, 4.964, 22.372], [1.804, 3.551, 21.891], [3.611, 2.206, 19.531], [5.306, 3.548, 21.889], [3.552, 10.214, 22.376], [8.857, 9.729, 18.128], [8.803, 8.799, 21.891], [8.186, 8.364, 16.382], [0.054, 6.405, 23.9], [5.301, 0.827, 22.088], [7.053, 1.156, 23.898], [0.569, 2.953, 12.474], [0.028, 5.878, 18.475], [5.072, 7.195, 18.19], [8.802, 2.302, 23.473], [3.554, 3.597, 23.847], [1.923, 4.522, 18.109], [1.805, 7.55, 23.477], [1.803, 0.829, 22.087], [0.052, 1.157, 23.9], [3.555, 6.404, 23.898], [1.799, 7.051, 18.224], [0.0, 7.391, 19.974], [3.496, 4.685, 20.257], [0.053, 10.216, 22.376], [3.553, 4.964, 22.371], [8.788, 8.492, 19.801], [1.648, 9.894, 18.224], [5.282, 3.403, 19.787], [3.525, 6.001, 18.648], [6.979, 4.618, 20.267], [5.419, 9.9, 18.266], [1.456, 2.024, 17.782], [5.304, 7.551, 23.473], [1.803, 2.302, 23.475], [0.052, 8.847, 23.851], [5.254, 8.546, 19.757], [3.522, 9.912, 20.146], [8.862, 1.792, 18.223], [8.803, 0.826, 22.085], [1.773, 8.526, 19.752], [5.301, 8.799, 21.888], [7.155, 0.568, 18.392], [7.167, 9.991, 20.205], [5.304, 6.076, 22.083], [0.118, 2.128, 20.023], [7.05, 8.848, 23.848], [2.727, 2.887, 14.907], [7.053, 3.599, 23.849], [0.028, 2.344, 15.14], [0.05, 3.598, 23.846], [0.053, 4.966, 22.373], [8.804, 7.551, 23.476], [8.804, 6.078, 22.085], [0.006, 9.945, 20.24], [8.715, 3.221, 19.765], [5.22, 2.577, 12.117], [6.865, 2.137, 19.709], [7.188, 6.587, 15.983], [5.211, 0.636, 14.849], [8.932, 2.546, 13.452], [1.8, 5.149, 14.915], [6.961, 5.917, 18.332], [3.496, 7.384, 20.126], [4.549, 6.94, 12.81], [10.273, 6.129, 14.602], [8.731, 5.368, 11.376], [4.803, 8.537, 14.193], [7.05, 7.466, 19.892], [5.878, 1.739, 17.163], [1.348, 1.142, 13.813], [3.539, 0.542, 18.151], [6.655, 4.806, 14.706], [6.926, 9.794, 9.884], [7.399, 10.438, 16.159], [9.596, 8.095, 15.201]]}, "structure_after_r2SCAN": {"cell_angstrom": [10.5, 10.5, 29.0], "elements": "O O O O O O Si O Si Si Si O O O O O Si Si Si O O O O O O Si Si Si O O O Si O O O O Si O O O O Si O O O O Si Si O O Si Si O O Si O O O O O Si Si Si Si O O O Si O O O Si O O Hf O O Hf Hf Hf O O O Hf O O O O Hf O O O Hf O O Hf O O O O Hf O Hf O O Hf O O O O O O Hf Hf Hf O Hf Hf O O O Hf Hf O Hf O O O Hf O Hf O O O O O O O O Hf Hf O O Hf O O O O Y O Y O Y Y Y O O O Y Y Y O O O", "tags": "01000110010010111010110110011101111010000110111101110000110000011010101022221112112112212212212122211122122221112211111112221112121121212122221111111111111111111111", "positions_angstrom": [[2.609, 7.785, 8.136], [7.673, 3.176, 11.451], [5.663, 5.964, 8.352], [4.306, 8.141, 6.187], [8.296, 1.01, 6.024], [8.436, 8.59, 11.726], [6.48, 1.128, 15.366], [8.242, 5.737, 7.347], [5.286, 4.387, 8.286], [1.911, 3.419, 11.565], [10.488, 8.053, 6.301], [6.395, 3.799, 7.277], [2.702, 1.97, 11.43], [2.153, 3.563, 5.567], [5.512, 3.818, 9.805], [1.393, 9.9, 9.138], [3.071, 4.296, 14.086], [8.825, 5.439, 5.861], [1.296, 8.29, 8.892], [3.838, 4.085, 7.624], [4.872, 0.853, 10.182], [10.496, 6.347, 12.234], [0.274, 1.742, 5.857], [7.286, 2.41, 14.707], [2.944, 10.445, 15.0], [6.728, 1.001, 6.354], [0.624, 3.317, 6.101], [4.243, 10.071, 14.073], [7.719, 7.066, 9.676], [0.564, 8.936, 12.311], [6.477, 1.127, 7.982], [5.833, 0.136, 9.111], [8.718, 4.741, 13.525], [9.764, -0.082, 10.522], [6.164, 5.056, 12.165], [6.797, 8.0, 7.371], [0.456, 3.585, 9.261], [1.538, 8.068, 5.783], [9.853, 0.628, 8.052], [2.889, 5.972, 6.112], [6.051, 10.086, 5.93], [1.123, 7.45, 11.834], [0.646, 2.001, 9.666], [4.785, 4.361, 5.207], [3.762, 0.093, 12.531], [1.724, 4.165, 10.141], [4.197, 1.341, 11.562], [0.207, 0.495, 9.373], [9.567, 6.902, 5.563], [9.646, 4.318, 9.779], [9.652, 9.678, 11.952], [7.181, 8.369, 10.674], [9.976, 4.324, 5.532], [4.895, 9.647, 8.252], [7.15, 6.618, 8.164], [6.222, 2.207, 5.37], [2.532, 7.224, 12.502], [1.135, 7.465, 10.23], [7.487, 4.775, 5.098], [0.604, 3.731, 7.656], [3.409, 4.463, 6.09], [5.507, 8.925, 6.933], [6.265, 3.812, 5.656], [6.122, 3.63, 11.335], [4.491, 5.01, 14.354], [0.049, 7.833, 7.953], [2.89, 4.364, 12.458], [2.859, 7.511, 6.552], [5.886, 7.868, 11.4], [9.984, 9.557, 5.952], [9.605, 0.34, 13.048], [9.77, 0.587, 6.445], [8.492, 3.212, 21.478], [1.5, 8.463, 21.485], [6.743, 9.876, 21.963], [3.243, 0.817, 23.492], [-0.156, 4.328, 19.763], [1.118, 3.33, 16.005], [1.577, 2.902, 19.364], [4.994, 1.964, 23.066], [8.477, 4.354, 17.991], [4.823, 4.321, 17.804], [3.248, 8.508, 23.443], [-0.247, 0.391, 18.224], [8.655, 6.963, 17.597], [1.496, 5.741, 21.675], [6.746, 6.067, 23.488], [10.21, 4.741, 16.17], [6.744, 4.626, 21.962], [1.495, 3.213, 21.481], [3.361, 1.879, 19.04], [4.998, 3.21, 21.479], [3.244, 9.876, 21.967], [8.57, 9.449, 17.779], [8.494, 8.46, 21.482], [8.018, 8.199, 16.045], [-0.254, 6.067, 23.49], [4.993, 0.489, 21.678], [6.745, 0.818, 23.488], [0.599, 2.961, 12.387], [-0.28, 5.574, 18.138], [4.753, 6.948, 17.776], [8.494, 1.964, 23.063], [3.246, 3.258, 23.437], [1.664, 4.238, 17.817], [1.497, 7.212, 23.068], [1.495, 0.49, 21.677], [-0.256, 0.818, 23.49], [3.247, 6.065, 23.488], [1.496, 6.757, 17.825], [-0.288, 7.058, 19.617], [3.217, 4.348, 19.868], [-0.255, 9.877, 21.966], [3.245, 4.626, 21.962], [8.507, 8.175, 19.42], [1.317, 9.583, 17.797], [4.994, 3.096, 19.374], [3.238, 5.724, 18.28], [6.693, 4.324, 19.845], [5.135, 9.658, 17.824], [1.219, 1.745, 17.436], [4.996, 7.213, 23.064], [1.495, 1.963, 23.066], [-0.256, 8.509, 23.441], [4.943, 8.291, 19.33], [3.204, 9.582, 19.697], [8.589, 1.514, 17.852], [8.495, 0.488, 21.675], [1.483, 8.228, 19.344], [4.993, 8.461, 21.479], [6.866, 0.298, 18.045], [6.841, 9.674, 19.808], [4.996, 5.738, 21.673], [-0.142, 1.796, 19.652], [6.742, 8.509, 23.438], [2.739, 2.78, 14.65], [6.745, 3.26, 23.44], [0.086, 2.064, 14.879], [-0.258, 3.26, 23.437], [-0.255, 4.628, 21.963], [8.496, 7.213, 23.066], [8.496, 5.74, 21.676], [-0.288, 9.618, 19.834], [8.438, 2.959, 19.352], [5.173, 2.526, 12.099], [6.588, 1.843, 19.344], [7.0, 6.462, 15.594], [5.43, 0.667, 14.24], [9.035, 2.46, 13.27], [1.845, 5.059, 14.835], [6.654, 5.673, 17.941], [3.202, 7.068, 19.75], [4.584, 6.893, 12.807], [10.319, 6.04, 14.444], [8.691, 5.332, 11.328], [4.732, 8.566, 14.103], [6.747, 7.182, 19.477], [5.744, 1.542, 16.755], [1.496, 0.994, 13.629], [3.191, 0.215, 17.565], [6.693, 4.631, 14.46], [6.989, 9.753, 9.839], [7.304, 10.258, 15.795], [9.506, 7.963, 14.95]]}, "run_times": ["melt and quench of 2 cells with the learned potential PET-MAD, 64 runs (164 atoms): 2,638 to 8,267 s each on 4 vCPUs (AMD EPYC, Intel Xeon).", "r²SCAN relaxation, 128 runs (164 atoms): 107 to 719 s each on 16 vCPUs (AMD EPYC, Intel Xeon).", "HSE06 single point, 4 runs (164 atoms): 399 to 619 s each on 16 vCPUs (AMD EPYC, Intel Xeon)."]}